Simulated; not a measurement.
{"material": "monolayer SnS on TaSe₂", "family": "contacts to monolayer semiconductors", "design": {"channel": "SnS", "contact": "TaSe2", "face": null}, "system": "monolayer SnS on TaSe₂", "channel": "SnS", "contact": "TaSe₂", "contact_structure": "2H", "contact_face": "(0001)", "method": "One unstrained sheet on a slab of the contact, relaxed in r²SCAN+rVV10 by our DFT code, with 0.1 eV of Gaussian smearing, from a structure that the learned potential PET-MAD had chosen and relaxed. The free sheet's HSE06 band edges, with spin–orbit shifts from r²SCAN in VASP, are placed by the electrostatic potential at the sheet's innermost atoms. The values are the cells' weighted mean.", "check_against_measurements": {"summary": "Against published spectra of 18 monolayers on clean conductors (such as those of Bruix et al.), hole barriers were 0.20 eV off (root mean square, and 0.64 at worst), and the change from one channel to another 0.13 eV off, while three monolayer transistors' electron barriers (Xing et al. and Liu et al.) were 0.16 to 0.63 eV under the calculated ones. The change from one contact to another is much less sure: in those spectra it was 0.23 eV off, no better than predicting no change (0.20), and in devices, mostly of thicker flakes that were calculated as one sheet, it was 0.34 eV off against 0.42, a gain that rests on one laboratory's series, with only 5 of 14 large calculated changes measured at half their size or more. One more measured contact gave no result, as its relaxation didn't settle. A later comparison, with one spectrum each of MoSSe, WSSe, PtTe₂, phosphorene, arsenene and PbI₂ (such as that of Sakano et al.), was worse: their hole barriers were 0.38 eV off (0.73 for phosphorene), and a change of channel 0.41 eV, against 0.73 for predicting none. Beyond those, only the dichalcogenides of Mo and W, PtSe₂, InSe and GaSe were compared. The other properties, the metallic compounds and most of the other contacts weren't.", "properties": {"electron barrier": {"bar": "missed, with an error of 0.23 eV in a change of contact in spectra, against 0.20 for predicting no change, though it met the bar in devices and, over all the spectra, for a change of channel", "least_change_taken_as_resolved": "0.45 eV"}, "hole barrier": {"bar": "missed, with an error of 0.23 eV in a change of contact in spectra, against 0.20 for predicting no change, though it met the bar in devices and, over all the spectra, for a change of channel", "least_change_taken_as_resolved": "0.45 eV"}}, "failed": {"a barrier's change between two contacts, against spectra": "an error in a change of 0.23 eV, against a bar of 0.40 and 0.20 for predicting no change, though it beat that against devices"}}, "limits": "This is an ideal, clean and static contact to an undoped sheet, unlike a metal that is evaporated straight onto one. The free sheet's edges are moved rigidly, which leaves out the contact's screening of the gap and the mixing of their states. Barriers read from transistors can be far lower. Only pure Fe, Co and Ni have spin, and no charge density wave is looked for, though a contact's free top layer can relax into one. The sheet can shift one thin slab's work function by up to about 0.3 eV.", "definitions": "The electron barrier is the sheet's conduction edge less the Fermi level, and the hole barrier the Fermi level less its valence edge. The spacing is between the two facing planes of atoms. The work of separation parts the two without letting either relax.", "free_sheet": {"structure": "puckered", "lattice_A": [3.959, 4.351], "ionisation_energy_eV": 5.134, "electron_affinity_eV": 2.996}, "values": {"electron_barrier_eV": 1.879, "hole_barrier_eV": 0.259, "work_function_of_slab_underside_eV": 5.595, "vacuum_level_change_on_adding_sheet_eV": -0.657, "rigid_work_of_separation_J_per_m2": 0.391, "spacing_between_outer_planes_A": 3.078}, "cells": [{"contact_thickness": "2 layers", "contact_strains": [0.0302, -0.0276], "area_A2": 155.03, "weight": 1, "values": {"electron_barrier_eV": 1.879, "hole_barrier_eV": 0.259, "work_function_of_slab_underside_eV": 5.595, "vacuum_level_change_on_adding_sheet_eV": -0.657, "rigid_work_of_separation_J_per_m2": 0.391, "spacing_between_outer_planes_A": 3.078}, "largest_force_eV_per_A": 0.031, "structure_from_learned_potential": {"cell_A": [[-7.919, 4.351, 0.0], [-11.878, -13.052, 0.0], [0.0, 0.0, 29.833]], "symbols": ["Sn", "Sn", "S", "S", "Sn", "Sn", "S", "S", "Sn", "Sn", "S", "S", "Sn", "Sn", "S", "S", "Sn", "Sn", "S", "S", "Sn", "Sn", "S", "S", "Sn", "Sn", "S", "S", "Sn", "Sn", "S", "S", "Sn", "Sn", "S", "S", "Se", "Se", "Se", "Se", "Se", "Se", "Se", "Se", "Se", "Se", "Se", "Se", "Se", "Se", "Se", "Ta", "Ta", "Ta", "Ta", "Ta", "Ta", "Ta", "Ta", "Ta", "Ta", "Ta", "Ta", "Ta", "Ta", "Ta", "Se", "Se", "Se", "Se", "Se", "Se", "Se", "Se", "Se", "Se", "Se", "Se", "Se", "Se", "Se", "Se", "Se", "Se", "Se", "Se", "Se", "Se", "Se", "Se", "Se", "Se", "Se", "Se", "Se", "Se", "Ta", "Ta", "Ta", "Ta", "Ta", "Ta", "Ta", "Ta", "Ta", "Ta", "Ta", "Ta", "Ta", "Ta", "Ta", "Se", "Se", "Se", "Se", "Se", "Se", "Se", "Se", "Se", "Se", "Se", "Se", "Se", "Se", "Se"], "positions_A": [[-24.246, -7.321, 19.906], [-22.259, -5.154, 22.833], [-24.241, -6.897, 22.483], [-22.252, -4.771, 20.292], [-20.274, -7.346, 19.881], [-18.302, -5.157, 22.811], [-20.279, -6.906, 22.46], [-18.302, -4.754, 20.274], [-20.275, -3.004, 19.886], [-18.305, -0.788, 22.817], [-20.28, -2.541, 22.446], [-18.306, -0.391, 20.276], [-16.304, -7.381, 19.871], [-14.346, -5.144, 22.799], [-16.319, -6.902, 22.431], [-14.348, -4.728, 20.263], [-16.332, -2.975, 19.902], [-14.344, -0.795, 22.828], [-16.322, -2.543, 22.474], [-14.336, -0.418, 20.284], [-16.308, 1.333, 19.872], [-14.344, 3.551, 22.802], [-16.319, 1.796, 22.442], [-14.345, 3.964, 20.266], [-12.363, -2.976, 19.896], [-10.381, -0.807, 22.825], [-12.362, -2.551, 22.476], [-10.377, -0.416, 20.286], [-12.347, 1.328, 19.876], [-10.386, 3.559, 22.811], [-12.36, 1.805, 22.434], [-10.387, 3.971, 20.274], [-8.408, 1.364, 19.893], [-6.427, 3.561, 22.823], [-8.402, 1.81, 22.461], [-6.424, 3.944, 20.279], [-6.991, 1.094, 16.826], [-3.567, 0.509, 16.823], [-0.138, -0.068, 16.834], [-9.376, -1.51, 16.832], [-5.954, -2.1, 16.833], [-2.511, -2.681, 16.838], [-11.752, -4.131, 16.828], [-8.318, -4.705, 16.839], [-4.883, -5.28, 16.84], [-14.132, -6.742, 16.837], [-10.687, -7.318, 16.833], [-7.259, -7.9, 16.821], [-16.497, -9.342, 16.844], [-13.066, -9.92, 16.836], [-9.646, -10.506, 16.831], [-7.471, -0.85, 15.174], [-4.038, -1.439, 15.177], [-8.52, 2.343, 15.174], [-9.832, -3.444, 15.178], [-6.404, -4.032, 15.174], [-10.899, -0.263, 15.172], [-12.218, -6.076, 15.176], [-8.78, -6.638, 15.173], [-13.262, -2.859, 15.175], [-14.59, -8.673, 15.173], [-11.165, -9.256, 15.172], [-15.653, -5.496, 15.174], [-5.08, 1.78, 15.174], [-13.527, -11.852, 15.176], [-18.015, -8.089, 15.177], [-6.998, 1.092, 13.523], [-3.569, 0.509, 13.528], [-0.138, -0.067, 13.527], [-9.379, -1.517, 13.515], [-5.947, -2.098, 13.518], [-2.513, -2.678, 13.519], [-11.752, -4.13, 13.528], [-8.321, -4.705, 13.522], [-4.889, -5.285, 13.515], [-14.128, -6.739, 13.518], [-10.695, -7.319, 13.52], [-7.263, -7.901, 13.525], [-16.503, -9.345, 13.519], [-13.073, -9.927, 13.515], [-9.643, -10.509, 13.517], [-5.367, -0.097, 10.318], [-1.936, -0.677, 10.318], [-6.423, 3.094, 10.318], [-7.743, -2.707, 10.318], [-4.311, -3.287, 10.318], [-8.798, 0.483, 10.318], [-10.118, -5.317, 10.318], [-6.687, -5.898, 10.318], [-11.174, -2.127, 10.318], [-12.494, -7.928, 10.318], [-9.062, -8.508, 10.318], [-13.55, -4.737, 10.318], [-14.87, -10.538, 10.318], [-11.438, -11.118, 10.318], [-15.925, -7.348, 10.318], [-7.303, -0.773, 8.666], [-3.871, -1.354, 8.666], [-8.359, 2.417, 8.666], [-9.678, -3.384, 8.666], [-6.247, -3.964, 8.666], [-10.734, -0.193, 8.666], [-12.054, -5.994, 8.666], [-8.622, -6.574, 8.666], [-13.11, -2.804, 8.666], [-14.43, -8.605, 8.666], [-10.998, -9.185, 8.666], [-15.485, -5.414, 8.666], [-4.927, 1.837, 8.666], [-13.374, -11.795, 8.666], [-17.861, -8.024, 8.666], [-5.367, -0.097, 7.0], [-1.936, -0.677, 7.0], [-6.423, 3.094, 7.0], [-7.743, -2.707, 7.0], [-4.311, -3.287, 7.0], [-8.798, 0.483, 7.0], [-10.118, -5.317, 7.0], [-6.687, -5.898, 7.0], [-11.174, -2.127, 7.0], [-12.494, -7.928, 7.0], [-9.062, -8.508, 7.0], [-13.55, -4.737, 7.0], [-14.87, -10.538, 7.0], [-11.438, -11.118, 7.0], [-15.925, -7.348, 7.0]]}, "structure_after_dft": {"cell_A": [[-7.919, 4.351, 0.0], [-11.878, -13.052, 0.0], [0.0, 0.0, 29.833]], "symbols": ["Sn", "Sn", "S", "S", "Sn", "Sn", "S", "S", "Sn", "Sn", "S", "S", "Sn", "Sn", "S", "S", "Sn", "Sn", "S", "S", "Sn", "Sn", "S", "S", "Sn", "Sn", "S", "S", "Sn", "Sn", "S", "S", "Sn", "Sn", "S", "S", "Se", "Se", "Se", "Se", "Se", "Se", "Se", "Se", "Se", "Se", "Se", "Se", "Se", "Se", "Se", "Ta", "Ta", "Ta", "Ta", "Ta", "Ta", "Ta", "Ta", "Ta", "Ta", "Ta", "Ta", "Ta", "Ta", "Ta", "Se", "Se", "Se", "Se", "Se", "Se", "Se", "Se", "Se", "Se", "Se", "Se", "Se", "Se", "Se", "Se", "Se", "Se", "Se", "Se", "Se", "Se", "Se", "Se", "Se", "Se", "Se", "Se", "Se", "Se", "Ta", "Ta", "Ta", "Ta", "Ta", "Ta", "Ta", "Ta", "Ta", "Ta", "Ta", "Ta", "Ta", "Ta", "Ta", "Se", "Se", "Se", "Se", "Se", "Se", "Se", "Se", "Se", "Se", "Se", "Se", "Se", "Se", "Se"], "positions_A": [[-24.231, -7.319, 19.889], [-22.232, -5.177, 22.816], [-24.218, -6.92, 22.462], [-22.23, -4.769, 20.268], [-20.241, -7.343, 19.857], [-18.279, -5.177, 22.803], [-20.259, -6.929, 22.435], [-18.282, -4.759, 20.261], [-20.248, -3.001, 19.88], [-18.276, -0.798, 22.796], [-20.256, -2.551, 22.433], [-18.274, -0.393, 20.245], [-16.274, -7.366, 19.857], [-14.321, -5.153, 22.784], [-16.298, -6.915, 22.412], [-14.326, -4.739, 20.239], [-16.314, -2.968, 19.888], [-14.317, -0.816, 22.818], [-16.299, -2.562, 22.459], [-14.313, -0.421, 20.266], [-16.27, 1.345, 19.871], [-14.316, 3.536, 22.792], [-16.298, 1.78, 22.435], [-14.328, 3.95, 20.249], [-12.336, -2.973, 19.887], [-10.357, -0.825, 22.82], [-12.34, -2.576, 22.462], [-10.358, -0.419, 20.274], [-12.324, 1.331, 19.856], [-10.36, 3.557, 22.774], [-12.337, 1.794, 22.408], [-10.363, 3.96, 20.224], [-8.389, 1.367, 19.89], [-6.398, 3.55, 22.799], [-8.378, 1.797, 22.449], [-6.394, 3.944, 20.244], [-6.896, 1.176, 16.793], [-3.541, 0.546, 16.758], [-0.108, 0.01, 16.742], [-9.342, -1.426, 16.844], [-5.94, -2.019, 16.772], [-2.452, -2.61, 16.807], [-11.732, -4.092, 16.77], [-8.296, -4.606, 16.789], [-4.827, -5.199, 16.848], [-14.091, -6.686, 16.836], [-10.602, -7.22, 16.775], [-7.191, -7.86, 16.76], [-16.434, -9.269, 16.861], [-13.034, -9.839, 16.826], [-9.635, -10.413, 16.777], [-7.495, -0.735, 15.137], [-3.986, -1.431, 15.133], [-8.451, 2.364, 15.129], [-9.849, -3.28, 15.144], [-6.323, -4.019, 15.143], [-10.846, -0.21, 15.138], [-12.217, -6.046, 15.13], [-8.644, -6.534, 15.122], [-13.195, -2.704, 15.13], [-14.577, -8.586, 15.138], [-11.177, -9.149, 15.13], [-15.596, -5.52, 15.133], [-5.0, 1.934, 15.124], [-13.53, -11.698, 15.133], [-17.877, -8.056, 15.141], [-6.906, 1.166, 13.475], [-3.54, 0.545, 13.502], [-0.102, 0.017, 13.539], [-9.342, -1.433, 13.444], [-5.94, -2.021, 13.509], [-2.455, -2.614, 13.47], [-11.722, -4.086, 13.505], [-8.296, -4.588, 13.5], [-4.83, -5.194, 13.441], [-14.088, -6.686, 13.439], [-10.612, -7.226, 13.491], [-7.195, -7.863, 13.5], [-16.438, -9.26, 13.424], [-13.038, -9.841, 13.453], [-9.634, -10.416, 13.497], [-5.367, -0.097, 10.376], [-1.936, -0.677, 10.376], [-6.423, 3.094, 10.376], [-7.743, -2.707, 10.376], [-4.311, -3.287, 10.376], [-8.798, 0.483, 10.376], [-10.118, -5.317, 10.376], [-6.687, -5.898, 10.376], [-11.174, -2.127, 10.376], [-12.494, -7.928, 10.376], [-9.062, -8.508, 10.376], [-13.55, -4.737, 10.376], [-14.87, -10.538, 10.376], [-11.438, -11.118, 10.376], [-15.925, -7.348, 10.376], [-7.303, -0.773, 8.721], [-3.871, -1.354, 8.721], [-8.359, 2.417, 8.721], [-9.678, -3.384, 8.721], [-6.247, -3.964, 8.721], [-10.734, -0.193, 8.721], [-12.054, -5.994, 8.721], [-8.622, -6.574, 8.721], [-13.11, -2.804, 8.721], [-14.43, -8.605, 8.721], [-10.998, -9.185, 8.721], [-15.485, -5.414, 8.721], [-4.927, 1.837, 8.721], [-13.374, -11.795, 8.721], [-17.861, -8.024, 8.721], [-5.367, -0.097, 7.056], [-1.936, -0.677, 7.056], [-6.423, 3.094, 7.056], [-7.743, -2.707, 7.056], [-4.311, -3.287, 7.056], [-8.798, 0.483, 7.056], [-10.118, -5.317, 7.056], [-6.687, -5.898, 7.056], [-11.174, -2.127, 7.056], [-12.494, -7.928, 7.056], [-9.062, -8.508, 7.056], [-13.55, -4.737, 7.056], [-14.87, -10.538, 7.056], [-11.438, -11.118, 7.056], [-15.925, -7.348, 7.056]]}}], "notes_on_the_results": {"notes": ["the contact's top layer has distorted, by up to 0.12 Å, as in a charge density wave that fits this cell or by the sheet's pull, while the slab's bottom was held flat, so the barriers and the step in the vacuum level include any change that this makes in the contact", "in the slab's own method the sheet's valence edge lies at −0.07 eV from the Fermi level, so with 0.1 eV of smearing holes enter that band and hold the Fermi level there; the hole barrier uses HSE06's edge with its spin–orbit shift, which lies at −0.19 eV from that one"]}, "run_times": ["starting structure from the learned potential PET-MAD (126 atoms): 76 s on 16 vCPUs (AMD EPYC).", "r²SCAN+rVV10 relaxation in our DFT code (126 atoms): 2,275 s on 60 vCPUs (Intel Xeon).", "r²SCAN+rVV10 single point in our DFT code (126 atoms): 280 s on 60 vCPUs (AMD EPYC).", "r²SCAN+rVV10 single points on the whole and its two parts in our DFT code (126 atoms): 271 s on 60 vCPUs (Intel Xeon)."]}